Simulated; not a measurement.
{"formula": "LiFe5O8", "space_group": "P4_332", "property": "magnetic ordering temperature, exchange couplings and magnons", "method": {"name": "r²SCAN linear response, with a classical Monte Carlo", "program": "The DFT code and UppASD 6.0.2"}, "notes": ["The spins are turned slightly, with all the electrons free to relax, and the energy is mapped on E = −Σ J e·e over pairs of unit vectors, so a positive J favours parallel spins.", "In a ferrimagnet the Curie–Weiss temperature describes only the susceptibility far above the transition, and says little about the transition itself.", "The magnons are from linear spin-wave theory without anisotropy.", "The response leaves out the U with which the crystal was relaxed.", "The Curie–Weiss temperature is much rougher than an ordering temperature, and can have the wrong sign where couplings compete.", "A coupling's neighbours are the number of such pairs that an atom of its first site has, on average.", "With the same couplings, quantum spins S would have mean-field and Curie–Weiss temperatures (S + 1)/S times as large as these classical ones.", "An element's sites are numbered as they come in the structure.", "The remaining notes are on the crystal's structure and ground state.", "In our tests on oxides, the gap in r²SCAN with a U missed measured ones by 0.5 eV on average, and was about as often too wide as too narrow.", "r²SCAN+U can choose the wrong magnetic order, or give one to a crystal that really has none."], "values": {"curie_temperature_K": 887, "mean_field_temperature_K": 1220, "curie_weiss_temperature_K": -1300, "model_keeps_the_order": true, "magnon_bandwidth_meV": 180, "spin_wave_stiffness_meV_Å2": 1130, "exchange_stiffness_pJ_per_m": 16, "mean_spins_with_what_they_induce_μB": {"Fe1": 4.58, "Fe2": 4.72}, "chief_couplings": [{"pair": "Fe2–Fe2", "distance_Å": 3.0, "neighbours": 4, "spins": "parallel", "J_meV": -1.6}, {"pair": "Fe1–Fe2", "distance_Å": 3.4, "neighbours": 3, "spins": "opposed", "J_meV": -55.9}, {"pair": "Fe1–Fe2", "distance_Å": 3.46, "neighbours": 3, "spins": "opposed", "J_meV": -47.4}, {"pair": "Fe1–Fe2", "distance_Å": 3.51, "neighbours": 3, "spins": "opposed", "J_meV": -32.6}, {"pair": "Fe1–Fe1", "distance_Å": 3.59, "neighbours": 3, "spins": "parallel", "J_meV": -1.7}, {"pair": "Fe1–Fe1", "distance_Å": 3.68, "neighbours": 1, "spins": "parallel", "J_meV": -1.1}, {"pair": "Fe1–Fe1", "distance_Å": 5.87, "neighbours": 6, "spins": "parallel", "J_meV": -2.8}]}, "measured": ["The measured Curie temperature is 943 K (quoted by Wakabayashi et al., Nature Communications, 2019).", "Measured: Curie temperature 645 °C."], "structure": {"cell": {"a": 8.344}, "sites": [["Li", "4a", 0.125, 0.125, 0.125], ["Fe", "8c", 0.4979, 0.4979, 0.4979], ["Fe", "12d", 0.125, 0.6325, 0.6175], ["O", "8c", 0.3655, 0.3655, 0.3655], ["O", "24e", 0.1166, 0.1176, 0.8723]], "relaxed_in": "r²SCAN+U (U = 2.5 eV on Fe)", "starting_structure": "a measured one from the Crystallography Open Database"}, "ground_state": {"method": "r²SCAN+U", "program": "dft", "energy_above_hull_meV_per_atom": 0, "magnetic_order": "ferrimagnetic"}, "notes_on_the_results": {"notes": ["In this calculation it is an insulator. The moment on O1 (0.12 μB) counts as induced, and not as a spin. Induced moments are by Hirshfeld's partitioning.", "All of one atom's couplings add up to: Fe1 +386, Fe2 +260 meV. In such a sum each counts as positive where it favours this order. The model fades them out between 7 and 14 Å, and each sum is of the faded ones, though the chief couplings are given whole. In the model, parallel spins lie 325 meV per spin above this order, with the structure held.", "In the model this order is stable against every small turn, so no spiral, canting or other order lies lower.", "The response is on a k-mesh of 32 points, with a smearing of 0.05 eV.", "For Cr, Mn, Fe and Ni, r²SCAN's couplings are usually too strong (judging by Alaei et al., arXiv:2504.15764). Classical spins order too low, which partly hides that in the temperature."]}, "run_times": {"this_property": ["r²SCAN single point (56 atoms, 32 k-points, spin-polarised, light settings): 9 s on 16 vCPUs (AMD EPYC).", "r²SCAN single point with exchange couplings (56 atoms, 32 k-points, spin-polarised): 9.1 min on 16 vCPUs (Intel Xeon).", "UppASD, classical Heisenberg Monte Carlo temperature scan with the model's ground state and spin waves (20 spins and 3,992 couplings per cell, supercells of some thousands of spins): 3.2 min on 2 vCPUs (AMD EPYC).", "Together these used 2.6 vCPU-hours."]}}